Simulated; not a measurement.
{"formula": "Ba2Ir2In", "space_group": "Immm", "property": "Mössbauer parameters", "of": {"nucleus": "193Ir"}, "method": {"name": "r²SCAN", "program": "dft", "known_error": "These runs use's own PAW data, which differ from the ground state's."}, "notes": ["Spin–orbit coupling is left out, which can move the gradients at and beside Ir and In. In our tests it moved some heavy elements' by next to nothing, and Bi's in Bi₂Se₃ by over half.", "Where the asymmetry is near 1, the signs and Vzz's axis say little."], "caution": "The crystal's structure or ground state is in some doubt; see the notes after the results.", "structure": {"cell": {"a": 4.4, "b": 5.987, "c": 10.255}, "sites": [["Ba", "4i", 0, 0, 0.3007], ["Ir", "4g", 0, 0.2895, 0], ["In", "2b", 0, 0.5, 0.5]], "relaxed_in": "r²SCAN", "starting_structure": "a calculated one from the Alexandria database"}, "values": {"sites": {"Ir": {"isomer_shift_mm_per_s": 1.42, "quadrupole_splitting_mm_per_s": -2.06, "Vzz_1e21_V_per_m2": -12.0, "asymmetry": 0.87, "Vzz_axis": "along b (towards a neighbouring Ir)"}}}, "ground_state": {"method": "r²SCAN", "program": "dft", "energy_above_hull_meV_per_atom": 116, "magnetic_order": "none"}, "notes_on_the_results": {"notes": ["The parameters are for atoms at rest. Velocities are for the γ ray of 73 keV. The splitting has the sign of eQVzz, for the ground level's tabulated quadrupole moment Q of +751 mb (Stone, IAEA, INDC(NDS)-0833, 2021).", "By Löwdin's projections in the DFT code, Ir's d orbitals hold 8.15 electrons, and dxy + dx²−y² − (dxz + dyz)/2 − dz² is +0.27, with z along the axis of Vzz. These counts move charge from anions to cations, so they compare only between sites with like neighbours, and to about 0.03 electron. A positive imbalance makes Vzz more positive, but uneven p orbitals, which aren't counted, often outweigh it.", "The isomer shift is against Ir metal, from the density at the nucleus by a straight line that is fitted to the measured shifts of 7 sites. So few sites make the known error itself unsure, and five of them are complex ions, which we calculated in salts of our own choice.", "The remaining notes are on the crystal's structure and ground state.", "Another structure of this formula, one from Alexandria in space group C2/c, lies 36 meV per atom below the crystal.", "Spin–orbit coupling takes the ground state's density of states at the Fermi level from 0.45 to 0.59 per eV per atom."]}, "run_times": {"this_property": ["r²SCAN single point with electric field gradients (5 atoms, 3,072 k-points): 73 s on 4 vCPUs (Intel Xeon).", "r²SCAN single point with electric field gradients on a coarser k-mesh as a check (5 atoms, 1,536 k-points): 58 s on 4 vCPUs (Intel Xeon).", "r²SCAN single point (5 atoms, 800 k-points): 18 s on 4 vCPUs (Intel Xeon).", "Together these used 9.9 vCPU-minutes."]}}